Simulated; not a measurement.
{"formula": "Cs2HgPb", "space_group": "Cmcm", "property": "phonon spectrum", "method": {"name": "harmonic phonons by finite displacements in r²SCAN", "program": "The DFT code for the forces and phonopy 4.13 for the interpolation, with our own scripts for the force constants and sums", "known_error": "In our tests of r²SCAN on insulators without moments, the highest optical frequency at Γ, without any longitudinal shift, was typically 1.3% from the measured one (91 crystals) and the entropy at 298 K 1.2% (62), with nine in ten within about 6 and 4%, but one soft polar mode was 30% too low."}, "notes": ["The force constants are from frozen waves at 6 distinct wavevectors, on a superlattice that is at least 14 Å across.", "The LO–TO splitting is from Born charges and ε∞ found by perturbation theory with r²SCAN.", "The optical frequencies at Γ are without the shift of the longitudinal modes.", "The sums over the modes are given whether or not the crystal survives to each temperature, and leave out anharmonicity and thermal expansion.", "An instability between the calculated wavevectors could be missed, as could a weak one to a uniform strain.", "The Debye temperature is that of a Debye spectrum with the same mean frequency, and can lie far from the usual one, which rests on the sound waves.", "A negative frequency is an imaginary one.", "Wavevectors q are in the reciprocal axes of the conventional cell.", "The vibrations are calculated without spin–orbit coupling, which can shift them with such heavy atoms.", "The remaining notes are on the crystal's structure and ground state.", "Without spin–orbit coupling, the gap in r²SCAN of a compound of Pb, Bi or Po can be far wider than the real one, as it is in PbTe and Bi₂Te₃."], "caution": "Some of these results are doubtful; see the notes after them.", "values": {"has_imaginary_modes": false, "highest_frequency_cm-1": 135, "optical_frequencies_at_gamma_cm-1": [22, 26, 31, 32, 35, 37, 38, 39, 39, 42, 48, 51, 52, 53, 54, 60, 62, 74, 84, 112, 133], "highest_longitudinal_frequency_at_gamma_cm-1": 135, "frequencies_at_zone_boundary_cm-1": {"q = (0, 0, 1/2)": [15, 15, 24, 24, 24, 24, 29, 29, 36, 36, 42, 42, 45, 45, 50, 50, 55, 55, 61, 61, 81, 81, 127, 127], "q = (1, 0, 0)": [16, 16, 18, 18, 25, 25, 30, 36, 38, 38, 38, 42, 46, 47, 50, 52, 53, 56, 60, 66, 73, 84, 112, 133], "q = (1/2, 1/2, 0)": [16, 18, 25, 26, 28, 30, 30, 34, 34, 38, 38, 40, 41, 45, 47, 48, 52, 56, 62, 65, 74, 85, 112, 134], "q = (1/2, 1/2, 1/2)": [18, 18, 25, 25, 32, 32, 32, 32, 35, 35, 36, 36, 44, 44, 48, 48, 54, 54, 64, 64, 81, 81, 125, 125], "q = (1, 0, 1/2)": [22, 22, 26, 26, 29, 29, 33, 33, 35, 35, 39, 39, 43, 43, 50, 50, 56, 56, 60, 60, 80, 80, 124, 124]}, "dispersion_cm-1": {"(ζ, 0, 0)": {"ζ = 0": [0, 0, 0, 22, 26, 31, 33, 35, 37, 38, 39, 39, 43, 51, 51, 52, 53, 60, 60, 62, 74, 85, 112, 133], "ζ = 1/4*": [2, 5, 13, 26, 26, 30, 33, 35, 36, 38, 39, 40, 44, 46, 51, 53, 54, 54, 61, 65, 74, 84, 112, 133], "ζ = 1/2*": [8, 10, 20, 26, 29, 29, 34, 34, 36, 37, 39, 41, 42, 45, 48, 52, 52, 55, 61, 67, 73, 84, 112, 133], "ζ = 3/4*": [14, 14, 20, 22, 25, 27, 32, 36, 37, 37, 39, 41, 44, 46, 49, 51, 53, 56, 61, 67, 73, 84, 112, 133], "ζ = 1": [16, 16, 18, 18, 25, 25, 30, 36, 38, 38, 38, 42, 46, 47, 50, 52, 53, 56, 60, 66, 73, 84, 112, 133]}, "(0, ζ, 0)": {"ζ = 0": [0, 0, 0, 22, 26, 31, 32, 35, 38, 39, 39, 42, 43, 48, 51, 53, 53, 54, 61, 62, 74, 85, 112, 135], "ζ = 1/4*": [-5, 11, 18, 24, 25, 27, 31, 33, 36, 41, 41, 42, 43, 46, 51, 52, 53, 53, 60, 64, 74, 85, 112, 135], "ζ = 1/2*": [5, 17, 18, 25, 28, 29, 30, 31, 37, 38, 40, 41, 44, 47, 48, 52, 52, 55, 59, 64, 74, 86, 112, 134], "ζ = 3/4*": [11, 18, 18, 22, 25, 27, 34, 34, 36, 36, 40, 40, 47, 49, 49, 49, 52, 55, 60, 65, 73, 85, 112, 133], "ζ = 1": [16, 16, 18, 18, 25, 25, 30, 36, 38, 38, 38, 42, 46, 47, 50, 52, 53, 56, 60, 66, 73, 84, 112, 133]}, "(0, 0, ζ)": {"ζ = 0": [0, 0, 0, 22, 26, 32, 32, 35, 37, 38, 39, 39, 44, 48, 51, 52, 53, 54, 60, 62, 74, 85, 122, 133], "ζ = 1/8*": [4, 7, 9, 21, 26, 31, 32, 34, 36, 37, 40, 40, 45, 48, 51, 52, 53, 54, 60, 62, 74, 84, 123, 132], "ζ = 1/4*": [8, 13, 17, 20, 26, 28, 31, 33, 33, 36, 40, 42, 47, 47, 51, 52, 53, 55, 60, 62, 76, 84, 124, 131], "ζ = 3/8*": [12, 18, 19, 23, 25, 25, 30, 31, 34, 38, 39, 44, 46, 47, 49, 51, 54, 55, 60, 62, 78, 83, 125, 129], "ζ = 1/2": [15, 15, 24, 24, 24, 24, 29, 29, 36, 36, 42, 42, 45, 45, 50, 50, 55, 55, 61, 61, 81, 81, 127, 127]}}, "density_of_states": {"bin_width_cm-1": 10, "percent_of_modes": [1, 7, 16, 22, 18, 11, 8, 4, 5, 0, 0, 3, 3, 2]}, "mean_frequency_cm-1": 49, "mean_frequency_by_element_cm-1": {"Cs": 42, "Hg": 53, "Pb": 59}, "debye_temperature_of_the_mean_frequency_K": 94, "widest_gap_cm-1": 26, "branch_groups": [{"branches": 22, "range_cm-1": [0, 86], "kinetic_energy_percent": {"Cs": 55, "Pb": 24, "Hg": 22}}, {"branches": 2, "range_cm-1": [112, 135], "kinetic_energy_percent": {"Hg": 63, "Pb": 37}}], "zero_point_energy_meV_per_atom": 9.1, "vibrational_free_energy_meV_per_atom": {"50 K": 4, "100 K": -12, "200 K": -61, "298 K": -122, "600 K": -355, "1000 K": -724}, "vibrational_entropy_J_per_K_mol_atoms": {"50 K": 22.5, "100 K": 38.1, "200 K": 54.9, "298 K": 64.7, "600 K": 82.1, "1000 K": 94.8}, "isochoric_heat_capacity_J_per_K_mol_atoms": {"50 K": 20.8, "100 K": 23.7, "200 K": 24.6, "298 K": 24.8, "600 K": 24.9, "1000 K": 24.9}, "isochoric_specific_heat_at_298_K_J_per_g_K": 0.147, "mean_on_site_force_constant_N_per_m": {"Cs": 15, "Hg": 51, "Pb": 57}, "rms_displacement_along_one_axis_at_298_K_Å": null, "rms_displacement_along_one_axis_at_0_K_Å": null, "rms_displacement_by_axis_at_298_K_Å": null}, "structure": {"cell": {"a": 12.171, "b": 8.558, "c": 7.379}, "sites": [["Cs", "8g", 0.1663, 0.3321, 0.25], ["Hg", "4a", 0, 0, 0], ["Pb", "4c", 0, 0.745, 0.25]], "relaxed_in": "r²SCAN", "starting_structure": "a calculated one from the Open Quantum Materials Database"}, "ground_state": {"method": "r²SCAN", "program": "dft", "energy_above_hull_meV_per_atom": 0, "magnetic_order": "none"}, "notes_on_the_results": {"notes": ["No mode is imaginary at the wavevectors that were calculated. Between them the interpolation dips to 4i cm⁻¹ in a few modes, which is probably its own error. Calculated directly at q = (0, 1/3, 0), where it gave 4i, the lowest mode is 6 cm⁻¹.", "The zone's boundary is listed only where a wave doubles the cell. The softest mode there has 48% of its kinetic energy on Cs and 43% on Pb, and moves the atoms mostly along a.", "The displacements are unsettled and may be far off, and the sums at 50 to 200 K are less sure than the rest, since they rest on the longest waves, which the interpolation makes too soft.", "The dispersion's lines are in the reciprocal axes of the conventional cell, and run from Γ up to the wave that doubles the primitive cell. A point with * is interpolated, which is least sure for the lowest branches, and can make a real mode imaginary. At ζ = 0 the longitudinal modes have their shift for that direction. Here the interpolation may well make the lowest modes too soft."]}, "run_times": {"this_property": ["r²SCAN single point, 2 runs (8 atoms): 32 s (144 k-points) and 37 s (192 k-points) on 4 vCPUs (Intel Xeon).", "r²SCAN single point, 42 runs: from 20 s (8 atoms, 192 k-points) to 4.5 min (48 atoms, 24 k-points) on 16 vCPUs, summing to 48 min.", "r²SCAN DFPT permittivity and Born charges with their ground state (8 atoms, 5×5×5 k-mesh, 7×7×7 k-mesh for the density and further k-points of its own for the field's response): 5.2 min on 16 vCPUs (Intel Xeon).", "phonopy, phonon spectrum and thermal properties from given force constants (8 atoms): 2 s on 4 vCPUs (AMD EPYC).", "phonopy, phonon density of states from given force constants (8 atoms): 1 s on 4 vCPUs (AMD EPYC).", "phonopy, phonon dispersion from given force constants (8 atoms): 3 s on 4 vCPUs (AMD EPYC).", "Together these used 14 vCPU-hours."]}}